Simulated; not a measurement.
{"formula": "Ag(C6H4N2)2(NO3)", "space_group": "C2", "property": "orbital make-up of the electronic states", "method": {"name": "r²SCAN+rVV10, with Löwdin's projections of the states", "program": "our DFT code", "known_error": "In our tests on 61 crystals, our DFT code and VASP agreed within 0.05 eV on a centre and 1 point on a share nine times in ten, but another choice of orbitals often changes a share by 10 to 60% of itself, and typically moves a centre by 0.1 eV, or by 0.3 for an early metal's d and 0.7 for a metal's p."}, "notes": ["Our DFT code projects the states on free atoms' orbitals, made orthogonal by Löwdin's method, and our own script averages over energy, so counts and shares are approximate.", "A shell's centre is the mean energy of the middle 80% of its filled states, over all its element's atoms, and its marks are the means around their 10% and 90% points. Its count includes its share of the bonds, so a formally empty shell has one too.", "What a shell has below the lowest energy that is counted, as in the 2s bands of N, O and F, is left out, so its count can be short.", "Energies are from the valence-band top, and states are counted down to −12 eV. A shell may have gaps between its marks, so its centre is a mean and needn't be a level. Weight in a distant band can pull a mark far out, and the centre too.", "The shares of the highest filled and the lowest empty state are means over any states that are degenerate with them. Those within 0.3 eV can differ, since a flatter band nearby can outweigh that state.", "The rest of the states lies in shells that aren't named, such as most elements' outer s, or in no orbital, as between the atoms. Most metals' empty p shells aren't projected on, so their neighbours' counts and shares take in part of that weight.", "The remaining notes are on the crystal's structure and ground state.", "r²SCAN+rVV10 puts Cu's and Ag's filled d levels too high, so such a compound's gap is typically 0.6 to 1.1 eV too narrow, and can close."], "values": {"filled_shells": {"Ag 4d": {"electrons_per_atom": 9.8, "centre_eV": -1.85, "lower_mark_eV": -3.5, "upper_mark_eV": -0.6}, "C 2p": {"electrons_per_atom": 2.4, "centre_eV": -5.67, "lower_mark_eV": -9.1, "upper_mark_eV": -2.5}, "O 2p": {"electrons_per_atom": 4.5, "centre_eV": -3.74, "lower_mark_eV": -8.8, "upper_mark_eV": -1.0}, "N 2p": {"electrons_per_atom": 3.0, "centre_eV": -5.03, "lower_mark_eV": -8.4, "upper_mark_eV": -2.6}, "H 1s": {"electrons_per_atom": 0.6, "centre_eV": -6.58, "lower_mark_eV": -9.1, "upper_mark_eV": -4.2}}, "shares_within_0.3_eV_of_the_valence_band_top_percent": {"Ag 4d": 52, "O 2p": 18, "N 2p": 15, "C 2p": 2, "H 1s": 1, "the rest": 11}, "shares_within_0.3_eV_of_the_conduction_band_bottom_percent": {"C 2p": 73, "N 2p": 22, "O 2p": 1, "the rest": 4}, "shares_of_the_highest_filled_state_percent": {"Ag 4d": 48, "O 2p": 24, "N 2p": 15, "C 2p": 2, "H 1s": 1, "the rest": 10}, "shares_of_the_lowest_empty_state_percent": {"C 2p": 71, "N 2p": 23, "the rest": 5}}, "structure": {"cell": {"a": 27.087, "b": 6.385, "c": 3.535, "beta": 94.25}, "sites": [["Ag", "2a", 0, -0.0046, 0], ["C", "4c", 0.096, 0.2566, 0.0374], ["C", "4c", 0.1107, 0.9201, 0.8397], ["C", "4c", 0.1449, 0.3141, 0.0059], ["C", "4c", 0.1604, 0.9677, 0.7965], ["C", "4c", 0.178, 0.1696, 0.88], ["C", "4c", 0.1917, 0.8086, 0.667], ["O", "2b", 0, 0.3635, 0.5], ["O", "4c", 0.0347, 0.6582, 0.3624], ["N", "2b", 0, 0.559, 0.5], ["N", "4c", 0.0792, 0.0626, 0.9554], ["N", "4c", 0.2159, 0.6745, 0.5613], ["H", "4c", 0.0691, 0.3664, 0.1348], ["H", "4c", 0.0957, 0.7659, 0.7727], ["H", "4c", 0.1571, 0.4707, 0.0823], ["H", "4c", 0.2162, 0.2091, 0.8445]], "relaxed_in": "r²SCAN+rVV10", "starting_structure": "a measured one from the Crystallography Open Database"}, "ground_state": {"method": "r²SCAN+rVV10", "program": "our DFT code", "energy_above_hull_meV_per_atom": 428, "magnetic_order": "none"}, "notes_on_the_results": {"notes": ["The remaining notes are on the crystal's structure and ground state.", "Its volume ends 8% smaller than in the measured structure from which it began. The calculation leaves out thermal and zero-point expansion."]}, "run_times": {"this_property": ["Our DFT code, r²SCAN+rVV10 single point with density of states (29 atoms, 112 k-points, 1,296-point k-mesh for the density of states): 83 s on 16 vCPUs (AMD EPYC)."]}}